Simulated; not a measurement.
{"formula": "In3AsP2", "space_group": "Cc", "property": "lattice thermal conductivity", "of": {"temperature_K": 300}, "method": {"name": "the phonons' Boltzmann equation with three-phonon, four-phonon and isotope scattering, and wave-like tunnelling between branches, on forces from r²SCAN+rVV10", "program": "The DFT code, phono3py 4.13 and FourPhonon 1.3, with our own scripts for the force constants", "known_error": "In our test of r²SCAN near 300 K on 44 crystals that are bonded in three dimensions, it lay typically 13% above single crystals' measured values and 50% above polycrystals', and one in ten was off by a factor of 2."}, "notes": ["As and P are ordered here on sites with like surroundings, over which a real sample may mix them at random. The conductivity is the ordered model's. Scattering by disorder is left out, so the disordered alloy's may be several times lower, above all where it mixes unlike masses.", "The conductivity is a mean over directions, for the perfect lattice as it is at 0 K, whether or not that survives to this temperature.", "The force constants were fitted to the forces in 142 randomly displaced supercells, with Born charges found by perturbation theory with r²SCAN.", "The strongest bonds set the cubic forces' share, which says little of a loosely held atom.", "The carriers' medians are weighted by the heat that each mode carries, and that of the free path needn't be the product of the other two. These medians follow whichever modes still carry the heat, so more scattering can raise them.", "Branches are counted from the lowest at each wavevector.", "The phonons' mesh has 810 wavevectors, and a listed mode's share of the heat is that of all its equivalent wavevectors together. The modes nearest Γ also stand for the longer waves that the mesh misses, so their shares, and those of the lowest frequencies, depend on the mesh. The four-phonon rates are sampled at random, so the lifetime and share of a mode that is scattered mostly that way can be far off.", "The grains' walls are taken to scatter every phonon. The values by axis within one grain include tunnelling.", "This cell is nearly made up of copies of a smaller one, whose branches it folds together, so tunnelling's share isn't settled. In our test, on structures that a learned potential relaxed and with its forces, practically pure MgO, Si and AlN in cells of 16 to 64 atoms got 11 to 25% less conductivity than in their own cells, and up to 22% of it counted as tunnelling, against under 1%.", "An element's sites are numbered in the order in which the structure lists them.", "Wavevectors q are in the reciprocal axes of the conventional cell."], "caution": "The crystal's structure or ground state is in some doubt; see the notes after the results.", "values": {"conductivity_W_per_m_K": 32, "conductivity_by_axis_W_per_m_K": {"a": 34, "b": 30, "c": 33}, "principal_conductivities_W_per_m_K": [30, 32, 34], "isotopically_pure_conductivity_W_per_m_K": 32, "conductivity_in_100_nm_grains_W_per_m_K": 7.0, "conductivity_by_axis_within_one_100_nm_grain_W_per_m_K": {"a": 7.2, "b": 6.5, "c": 7.3}, "frequency_below_which_heat_is_carried_in_100_nm_grains_cm-1": {"50%": 54, "90%": 118}, "percent_of_heat_by_the_lowest_three_branches_in_100_nm_grains": 48, "lattice_thermal_diffusivity_mm2_per_s": 22, "isochoric_heat_capacity_MJ_per_m3_K": 1.45, "heat_carriers": {"median_free_path_nm": 790, "median_speed_km_per_s": 2.4, "median_lifetime_ps": 320, "percent_of_heat_capacity_that_carries_half_the_heat": 0.67}, "frequency_below_which_heat_is_carried_cm-1": {"50%": 37, "90%": 74}, "percent_of_heat_by_frequency_cm-1": {"0 to 40": 61, "40 to 60": 26, "60 to 80": 4, "80 to 100": 4, "100 to 120": 3, "over 120": 2}, "percent_of_heat_by_branch": {"1": 26, "2": 30, "3": 27, "4": 3, "5": 1, "6": 0, "7 to 36": 12}, "modes_that_carry_the_most_heat": [{"branch": 3, "at": "q = (0, 1/5, 1/9)", "equivalent_wavevectors": 4, "frequency_cm-1": 34, "speed_km_per_s": 4.5, "lifetime_ps": 680, "percent_of_heat": 4.3}, {"branch": 3, "at": "q = (1/9, 1/5, −1/9)", "equivalent_wavevectors": 4, "frequency_cm-1": 40, "speed_km_per_s": 4.7, "lifetime_ps": 590, "percent_of_heat": 4.1}, {"branch": 3, "at": "q = (1/9, 1/5, 0)", "equivalent_wavevectors": 4, "frequency_cm-1": 34, "speed_km_per_s": 4.5, "lifetime_ps": 600, "percent_of_heat": 3.9}, {"branch": 3, "at": "q = (0, 1/5, 0)", "equivalent_wavevectors": 2, "frequency_cm-1": 25, "speed_km_per_s": 4.6, "lifetime_ps": 640, "percent_of_heat": 2.6}, {"branch": 3, "at": "q = (1/9, 0, 0)", "equivalent_wavevectors": 2, "frequency_cm-1": 27, "speed_km_per_s": 4.9, "lifetime_ps": 540, "percent_of_heat": 2.4}, {"branch": 3, "at": "q = (1/9, 0, −1/9)", "equivalent_wavevectors": 2, "frequency_cm-1": 27, "speed_km_per_s": 4.3, "lifetime_ps": 540, "percent_of_heat": 1.9}, {"branch": 3, "at": "q = (0, 0, 1/9)", "equivalent_wavevectors": 2, "frequency_cm-1": 27, "speed_km_per_s": 5.0, "lifetime_ps": 360, "percent_of_heat": 1.6}, {"branch": 3, "at": "q = (1/9, 1/5, 1/9)", "equivalent_wavevectors": 4, "frequency_cm-1": 45, "speed_km_per_s": 4.2, "lifetime_ps": 230, "percent_of_heat": 1.1}], "heat_capacity_weighted_anharmonic_linewidth_percent_of_frequency": 0.68, "cubic_forces_at_classical_thermal_displacements_percent_of_harmonic": 18, "four_phonon_percent_of_heat_carrying_phonons_scattering": 28, "tunnelling_percent_of_conductivity": null}, "structure": {"cell": {"a": 7.286, "b": 12.624, "c": 7.284, "beta": 109.45}, "sites": [["In", "4a", 0, 0.083, 0], ["In", "4a", 0.0097, 0.2459, 0.5008], ["In", "4a", 0.0118, 0.4124, 0.0086], ["As", "4a", 0.3821, 0.0842, 0.1275], ["P", "4a", 0.3819, 0.2517, 0.6285], ["P", "4a", 0.3825, 0.417, 0.1282]], "relaxed_in": "r²SCAN+rVV10", "starting_structure": "a calculated one from the Alexandria database"}, "ground_state": {"method": "r²SCAN+rVV10", "program": "dft", "energy_above_hull_meV_per_atom": 2, "magnetic_order": "none"}, "notes_on_the_results": {"notes": ["The direction of the lowest principal value lies along b.", "The conductivity would be 51% higher without four-phonon scattering, and 1% higher in the relaxation-time approximation.", "Our own correction for the longest sound waves, which phono3py's mesh samples poorly, gives 13% of the conductivity.", "By the fitted force constants, the lowest optical mode at Γ is 48 cm⁻¹, moving the atoms mostly along b, with 74% of its kinetic energy on In (28% on In3 and 25% on In2) and 16% on As; and the lowest mode of the waves that double the cell, at q = (0, 0, 1/2), is 41 cm⁻¹, with 74% of its kinetic energy on In (25% on In1 and 25% on In2), 15% on As and 11% on P. A mode can be low because its atoms are heavy, so these shares needn't show which atom is held most loosely.", "A separate calculation of its harmonic spectrum, by frozen waves, found no imaginary mode at its own wavevectors.", "The remaining notes are on the crystal's structure and ground state.", "At its size, the gap in r²SCAN+rVV10 is typically 20 to 40% too narrow, by our tests, and can be under half the real one."]}, "run_times": {"this_property": ["Drawing of randomly displaced supercells: 1 s on 4 vCPUs (Intel Xeon).", "r²SCAN+rVV10 single point, 7 runs: from 3 s (60 atoms, 2×2×2 k-mesh) to 3 s (48 atoms, 12 k-points) on one H100 GPU, summing to 21 s.", "r²SCAN+rVV10 single point, 70 runs: from 6 s (36 atoms, 6 k-points) to 32 s (60 atoms, 12 k-points) on 16 vCPUs, summing to 19 min.", "r²SCAN+rVV10 single point, 69 runs: from 15 s (36 atoms, 6 k-points) to 2.2 min (60 atoms, 2×2×2 k-mesh) on 4 vCPUs, summing to 54 min.", "r²SCAN DFPT permittivity and Born charges with their ground state (12 atoms, 5×5×5 k-mesh, further k-points of its own for the field's response): 3.8 min on 16 vCPUs (Intel Xeon).", "phono3py and FourPhonon, phonon Boltzmann transport with three-phonon scattering and randomly sampled four-phonon processes, after a fit of force constants to given forces (12 atoms, 810 three-phonon q-points): 8.8 min on 16 vCPUs (AMD EPYC).", "Together these used 12 vCPU-hours and 21 s of an H100."]}}